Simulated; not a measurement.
{"property": "formation energy and charge levels of a defect in a 2D semiconductor or insulator", "host": "monolayer MoS₂ (2H) under 2% biaxial tension", "formula": "MoS2", "defect": "Nb on a site of Mo", "symbol": "Nb_Mo", "series": ["Atoms on a site of Mo, in monolayer MoS₂ under 2% biaxial tension, with what is put in changing", "Nb_Mo in monolayer MoS₂, with the biaxial strain changing"], "method": "Plane-wave PAW DFT in our DFT code, on a free-standing monolayer that repeats only in its plane, with no symmetry and no vibrations. r²SCAN+rVV10 made 54 rough relaxations in a cell of 48 sites at one k-point, from different sites, remade bonds, random moves and net spins, and from the lowest neutral shapes among 120 relaxations in the learned potential PET-MAD and in another. r²SCAN+rVV10 relaxed the lowest few at each charge in the main cell of 108 sites at Γ, and HSE06, which has no dispersion here, relaxed the lowest few of those, and each charge's shape at the next. r²SCAN+rVV10 also tried HSE06's lowest. rev-vdW-DF2 relaxed only r²SCAN+rVV10's lowest, or failing that HSE06's. Each of these three functionals has its own lattice, which is strained and held. Forces were brought under 0.025 eV/Å. The charges from −2 to +2 were tried. The screened hybrid is a single point on HSE06's structure. It is r²SCAN with a share of exact exchange that follows the sheet's calculated screening, from 6% at short range to 100% at long range. Spin–orbit coupling is only in the values that name it, which are single points with any moment along the normal. Each listed charge's lowest state in the main cell was tested by our DFT code's search for lower electronic states. A charged cell is corrected to a lone defect by our own form of the dielectric-slab correction (after Komsa and others, Phys. Rev. X 4, 031044), with r²SCAN+rVV10's static polarisabilities and the far atoms' potentials.", "lab_check_and_known_error": "This kind missed its lab check for levels, sites and ionisation energies, and passed it for the type of doping. The levels were measured by tunnelling in Mo and W dichalcogenides on substrates, while these sheets are free, and are themselves uncertain by 0.1 to 0.35 eV. With spin–orbit shifts added, HSE06's one-electron levels missed 21 measured depths by 0.30 eV on average (14% of the gap, against a mark of 10%), mostly by being shallower, and ordered 87% of clearly different pairs rightly. Its charge transition levels missed 12 by 0.29 eV (15%), the screened hybrid's by 0.27 (14%), and both ordered only 55% rightly. HSE06 had the measured type of doping in 24 of 26 cases, and the site, shape or spin in 10 of 14, some of them measured on thicker crystals, and two hosts' ionisation energies missed by 3% on average. Before doubtful measurements were set aside those were 25 of 29, 10 of 15 and, for three hosts, 6%. No formation energy was checked against a measurement. In r²SCAN+rVV10, and mostly in Mo and W dichalcogenides, a cell about twice as large moved formation energies and levels by 0.02 eV on average (under 1% of the mean energy or gap), though a shallow carrier's can move by 0.2. In that functional VASP repeated 49 formation energies to 0.02 eV on average (0.7% of their mean size), and 99 levels to under 0.01 eV (0.3% of the gap). In 59 cases from across this kind, a search with three times the starts found an HSE06 state that was over 0.1 eV lower (4% of a typical gap) at 10 of 195 charges, by up to 0.85 eV, though at none in a Mo or W dichalcogenide.", "definitions": "A defect counts as named while its guests stay near their sites and no other atom leaves its own by most of a bond. Other defects of the same atoms, such as swaps, weren't searched in full. Charge transition levels are thermodynamic, between the lowest shapes and spins found at each charge, and include the weakly screened energy of charging a sheet in vacuum. Of the band gaps, only the screened hybrid's and G₀W₀'s have that energy too, so a level just beyond another method's edge (a negative depth) can be inside a free sheet's gap. The screened hybrid's depths can be a few tenths of an eV too large, as its gap is mostly wider than G₀W₀'s and lacks spin–orbit coupling. A substrate or a dielectric would narrow the gap, and make donors and acceptors shallower. A carrier spreads over the cell if its mean weight on the outer half of the atoms is over 60% of that on all. A charge that is only such a carrier isn't counted, and a method that doesn't hold a charge has no value for its levels. A defect that is positive at mid-gap acts as a donor, and one that is negative as an acceptor, while a neutral one may still be a deep trap. There two charges are given where a level lies within 0.1 eV, and a neutral defect's spread carrier counts as given up. The screening length is 2π times the in-plane polarisability. One-electron levels are Kohn–Sham eigenvalues above that method's valence band, aligned by the far atoms with no charge correction. They're among the ten bands on either side of the last filled one, less those that spread over the cell. Without spin or spin–orbit coupling each holds two electrons. HSE06's solid reservoirs have r²SCAN+rVV10's cells, which are scaled to its own minimum unless they hold layers, chains or molecules. In a limit that is rich in one of the host's elements, the monolayer sets the other's, and no further compound is considered. A method in which the monolayer is unstable against its elements has no such limits. Heights count from the bent sheet, and nearest atoms are in Å from the defect's middle, with z along the normal. Moments are Hirshfeld's. A small v is a vacancy.", "notes": ["At the charge +2, r²SCAN+rVV10 didn't hold a further hole at the defect.", "At the charge -2, r²SCAN+rVV10 didn't hold a further electron at the defect.", "In the screened hybrid the charge +1 is stable over less than 0.15 eV, which is within the method's error."], "host_values": {"lattice_constants_Å": {"HSE06": [3.213], "r²SCAN+rVV10": [3.236], "rev-vdW-DF2": [3.233]}, "bonds_in_HSE06_Å": {"Mo–S": [2.4]}, "band_gap_eV": {"HSE06": 1.75, "screened hybrid": 2.24, "r²SCAN+rVV10": 1.29, "rev-vdW-DF2": 1.31, "r²SCAN+rVV10 with spin–orbit coupling": 1.29}, "valence_band_from_the_vacuum_eV": {"HSE06": -6.28, "screened hybrid": -6.51, "r²SCAN+rVV10": -6.02, "rev-vdW-DF2": -6.06, "r²SCAN+rVV10 with spin–orbit coupling": -6.01}, "static_screening_length_in_r²SCAN+rVV10_Å": 43.9, "formation_energy_eV_per_formula_unit": {"HSE06": -2.88, "r²SCAN+rVV10": -2.74, "rev-vdW-DF2": -2.64}}, "formation_energy_when_neutral_eV": {"from bcc Nb and bcc Mo": {"HSE06": -0.64, "r²SCAN+rVV10": -0.73, "rev-vdW-DF2": -0.54}, "on the two limits": "They are lower bounds, since a guest's own compounds with the host's elements may form first, which can raise them by several eV.", "Mo-rich, with Nb from bcc Nb": {"HSE06": -0.64, "r²SCAN+rVV10": -0.73, "rev-vdW-DF2": -0.54}, "S-rich, with Nb from bcc Nb": {"HSE06": -3.52, "r²SCAN+rVV10": -3.46, "rev-vdW-DF2": -3.18}}, "charge_with_the_Fermi_level_at_mid_gap": {"HSE06": "-1", "screened hybrid": "-1", "r²SCAN+rVV10": "-1", "rev-vdW-DF2": "-1"}, "charges_stable_within_the_gap": {"HSE06": [0, -1], "screened hybrid": [1, 0, -1]}, "charge_transition_levels": [{"transition": "(+1/0)", "from_the_vacuum_eV": {"HSE06": -6.53, "screened hybrid": -6.48, "r²SCAN+rVV10": -6.29, "rev-vdW-DF2": -6.33, "r²SCAN+rVV10 with spin–orbit coupling": -6.29}, "above_the_valence_band_eV": {"HSE06": -0.25, "screened hybrid": 0.03, "r²SCAN+rVV10": -0.28, "rev-vdW-DF2": -0.28, "r²SCAN+rVV10 with spin–orbit coupling": -0.28}, "below_the_conduction_band_eV": {"HSE06": 2.0, "screened hybrid": 2.21, "r²SCAN+rVV10": 1.57, "rev-vdW-DF2": 1.59, "r²SCAN+rVV10 with spin–orbit coupling": 1.57}}, {"transition": "(0/-1)", "from_the_vacuum_eV": {"HSE06": -5.67, "screened hybrid": -5.64, "r²SCAN+rVV10": -5.53, "rev-vdW-DF2": -5.58, "r²SCAN+rVV10 with spin–orbit coupling": -5.53}, "above_the_valence_band_eV": {"HSE06": 0.6, "screened hybrid": 0.87, "r²SCAN+rVV10": 0.48, "rev-vdW-DF2": 0.47, "r²SCAN+rVV10 with spin–orbit coupling": 0.48}, "below_the_conduction_band_eV": {"HSE06": 1.15, "screened hybrid": 1.37, "r²SCAN+rVV10": 0.81, "rev-vdW-DF2": 0.84, "r²SCAN+rVV10 with spin–orbit coupling": 0.81}}], "agreement_of_the_methods": "HSE06, r²SCAN+rVV10 and rev-vdW-DF2 agree on the sign of the formation energy from the elements, and span 0.19 eV, or 26% of the largest. HSE06, screened hybrid, r²SCAN+rVV10 and rev-vdW-DF2 agree on its charge at mid-gap. From the vacuum, the 4 functionals' (+1/0) levels span 0.24 eV, or 14% of HSE06's gap. From the vacuum, the 4 functionals' (0/-1) levels span 0.14 eV, or 8% of HSE06's gap.", "states": [{"charge": 1, "method": "HSE06", "net_spin_μB": 0, "structure": "One Nb lies on a site of Mo, with 6 S at 2.45 Å and 6 Mo at 3.25 Å.", "Bader_charges_e": ["Nb +1.76"], "one_electron_levels_in_the_gap_eV": {"HSE06": ["0.22: empty, 53% on Mo, 39% on S, 8% on Nb"], "r²SCAN+rVV10 with spin–orbit coupling": ["0.09 (×2): empty"]}, "charge_correction_eV": 0.71, "nearest_atoms": ["Nb 0.00 0.00 0.00", "S 0.00 1.92 1.52", "S 1.66 -0.96 1.52", "S -1.66 -0.96 1.52", "S 1.66 -0.96 -1.53", "S 0.00 1.92 -1.53", "S -1.66 -0.96 -1.53", "Mo 1.63 -2.81 0.00", "Mo 3.25 -0.01 0.00", "Mo 1.61 2.82 0.00", "Mo -1.64 -2.81 0.00", "Mo -1.62 2.82 0.00", "Mo -3.25 -0.01 0.00"]}, {"charge": 0, "method": "HSE06", "net_spin_μB": 1, "structure": "One Nb lies on a site of Mo, with 6 S at 2.45 Å and 6 Mo at 3.25 Å.", "largest_moments_μB": ["Nb 0.14", "Mo 0.10", "Mo 0.10", "Mo 0.10", "Mo 0.10", "Mo 0.10", "Mo 0.10"], "Bader_charges_e": ["Nb +1.75"], "one_electron_levels_in_the_gap_eV": {"HSE06": ["0.40: down, empty, 50% on Mo, 39% on S, 12% on Nb"], "r²SCAN+rVV10 with spin–orbit coupling": ["0.15: empty"]}, "nearest_atoms": ["Nb 0.00 0.00 0.00", "S 0.00 1.92 1.53", "S 1.66 -0.96 1.53", "S 1.66 -0.96 -1.53", "S -1.66 -0.96 1.53", "S 0.00 1.92 -1.53", "S -1.66 -0.96 -1.53", "Mo 3.25 -0.01 0.00", "Mo 1.63 -2.81 0.00", "Mo 1.61 2.82 0.00", "Mo -1.63 -2.81 0.00", "Mo -1.62 2.82 0.00", "Mo -3.25 -0.01 0.00"]}, {"charge": -1, "method": "HSE06", "net_spin_μB": 0, "structure": "One Nb lies on a site of Mo, with 6 S at 2.45 Å and 6 Mo at 3.24 Å.", "Bader_charges_e": ["Nb +1.74"], "one_electron_levels_in_the_gap_eV": {"HSE06": ["0.13: filled, 52% on Mo, 39% on S, 8% on Nb"], "r²SCAN+rVV10 with spin–orbit coupling": ["0.13 (×2): filled"]}, "charge_correction_eV": 0.74, "nearest_atoms": ["Nb 0.00 0.00 0.00", "S 0.00 1.90 -1.55", "S -1.65 -0.95 1.55", "S 0.00 1.90 1.55", "S 1.65 -0.95 1.55", "S 1.65 -0.95 -1.55", "S -1.65 -0.95 -1.55", "Mo 1.62 2.80 0.00", "Mo -1.62 2.80 0.00", "Mo 1.62 -2.80 0.00", "Mo 3.24 0.00 0.00", "Mo -3.24 0.00 0.00", "Mo -1.62 -2.80 0.00"]}], "run_times": ["r²SCAN+rVV10 single point in our DFT code (48 atoms): 21 s on 4 vCPUs (Intel Xeon).", "r²SCAN+rVV10 rough relaxations of the search, up to eight in turn, in our DFT code, 14 runs (48 atoms): 43 to 847 s each on 4 vCPUs (AMD EPYC, Intel Xeon).", "relaxations with a learned potential, and not DFT (48 atoms): 9 s on one shared H100.", "relaxations with the learned potential PET-MAD, and not DFT (48 atoms): 50 s on 16 vCPUs (Intel Xeon).", "r²SCAN+rVV10 single point in our DFT code, 5 runs (108 atoms): 36 to 196 s each on 16 vCPUs (Intel Xeon, Intel Xeon 6975P-C).", "r²SCAN+rVV10 relaxation in our DFT code, 6 runs (108 atoms): 40 to 335 s each on 16 vCPUs (AMD EPYC, Intel Xeon).", "HSE06 single point in our DFT code (108 atoms): 9 s on one H200.", "HSE06 relaxation in our DFT code, 3 runs (108 atoms): 9 to 15 s each on one H200.", "HSE06 search for a lower electronic state in our DFT code, 3 runs (108 atoms): 33 to 55 s each on one H200.", "r²SCAN+rVV10 search for a lower electronic state in our DFT code, 3 runs (108 atoms): 202 to 348 s each on 16 vCPUs (Intel Xeon, Intel Xeon 6975P-C).", "screened hybrid single point in our DFT code (108 atoms): 485 s on 16 vCPUs (AMD EPYC).", "screened hybrid single point with a search for a lower electronic state in our DFT code, 3 runs (108 atoms): 791 to 4,112 s each on 16 vCPUs (AMD EPYC, AMD EPYC 9755, Intel Xeon).", "rev-vdW-DF2 single point in our DFT code (108 atoms): 69 s on 16 vCPUs (Intel Xeon).", "rev-vdW-DF2 relaxation with a search for a lower electronic state in our DFT code, 3 runs (108 atoms): 45 to 136 s each on 16 vCPUs (Intel Xeon, Intel Xeon 6975P-C).", "r²SCAN+rVV10 spin–orbit single point in our DFT code (108 atoms): 188 s on 32 vCPUs (Intel Xeon).", "r²SCAN+rVV10 spin–orbit single point with a search for a lower electronic state in our DFT code, 2 runs (108 atoms): 14 to 17 s each on one H100.", "r²SCAN+rVV10 spin–orbit single point with a search for a lower electronic state in our DFT code (108 atoms): 320 s on 32 vCPUs (AMD EPYC)."]}